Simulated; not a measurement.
{"formula": "SnV(PO4)2", "space_group": "P2_1/m", "property": "band gap and magnetic moments under pressure", "method": {"name": "r²SCAN+U (U = 1 eV on V), from cells of slightly less and more volume with the shape and atoms relaxed, at 0 K", "program": "dft", "known_error": "In our tests of r²SCAN on nine mostly stiff crystals without moments, the gap's dE/d ln V was on average 1.0 eV from the measured one and its dE/dP 7 meV per GPa, though a soft crystal's error per GPa can be many times that, and those tests say nothing of a magnet's slopes."}, "notes": ["The slopes leave out spin–orbit coupling, which can change them.", "The remaining notes are on the crystal's structure and ground state.", "In our tests on oxides, the gap in r²SCAN with a U missed measured ones by 0.5 eV on average, and was about as often too wide as too narrow.", "r²SCAN+U can choose the wrong magnetic order, or give one to a crystal that really has none."], "caution": "Some of these results are doubtful; see the notes after them.", "values": {"gap_slope_with_pressure_meV_per_GPa": 2.9, "gap_slope_with_log_volume_eV": -0.16, "least_direct_gap_slope_with_log_volume_eV": -0.13, "log_moment_slope_with_log_volume": -0.01, "hydrostatic_bulk_modulus_GPa": 54.6}, "structure": {"cell": {"a": 4.922, "b": 5.879, "c": 9.961, "beta": 90.46}, "sites": [["Sn", "2e", 0.0621, 0.25, 0.2242], ["V", "2e", 0.4357, 0.25, 0.7293], ["P", "2e", 0.6351, 0.25, 0.4101], ["P", "2e", 0.8881, 0.25, 0.9132], ["O", "2e", 0.1889, 0.25, 0.8968], ["O", "2e", 0.3311, 0.25, 0.3752], ["O", "2e", 0.6751, 0.25, 0.5582], ["O", "2e", 0.8101, 0.25, 0.0623], ["O", "4f", 0.256, 0.5437, 0.1592], ["O", "4f", 0.2159, 0.5483, 0.6643]], "relaxed_in": "r²SCAN+U (U = 1 eV on V)", "starting_structure": "a calculated one from the Materials Project"}, "ground_state": {"method": "r²SCAN+U", "program": "dft", "energy_above_hull_meV_per_atom": 87, "band_gap_eV": 0.57, "band_gap_with_spin_orbit_eV": 0.58, "magnetic_order": "antiferromagnetic"}, "notes_on_the_results": {"notes": ["With 2% less and more volume (steps of 0.02 in ln V), and the shape and atoms relaxed, in the same magnetic order, the pressure changes by +1.13 and −1.06 GPa, which is a bulk modulus of 54.6 GPa. Each 1% of volume changes a by 0.29%, b by 0.34% and c by 0.37%, and the angles too.", "The r²SCAN+U gap changes by +3 meV when squeezed and by −4 meV when stretched, so dE/d ln V is −0.16 eV and dE/dP is 2.9 meV per GPa.", "The least direct gap changes by +3 meV when squeezed and by −3 meV when stretched, so its dE/d ln V is −0.13 eV and its dE/dP is 2.4 meV per GPa.", "The integral of the spin density's size, which is 0.25 μB per atom, changes by +0.01% when squeezed and by −0.02% when stretched, so d ln m/d ln V is −0.01.", "A slope of under 1 eV in the volume is within the method's error, so even its sign is unsure."]}, "run_times": {"this_property": ["r²SCAN+U relaxation in a fixed cell, 9 runs (48 atoms, 64 k-points, spin-polarised): from 2.0 min (3 steps) to 9.9 min (4 steps) on 16 vCPUs (AMD EPYC), summing to 39 min.", "r²SCAN+U single point with band energies, 3 runs (48 atoms, 64 k-points, spin-polarised): from 62 s to 71 s (both of those: bands at 34 k-points) on 16 vCPUs (AMD EPYC), summing to 3.3 min.", "Together these used 11 vCPU-hours."]}}